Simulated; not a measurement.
{"formula": "ThSiSe", "space_group": "I4/mmm", "property": "Seebeck coefficient against doping and temperature", "of": {"carriers": "holes"}, "method": {"name": "Boltzmann equation at a constant relaxation time, on HSE06's bands with spin–orbit coupling, as our own script fitted them to its levels and r²SCAN's", "program": "The DFT code and BoltzTraP2 26.3.1", "known_error": "In our tests on five undoped semimetals at 300 K, it had the wrong sign in two, and missed the measured coefficients by 8 to 79 μV/K, while it gave another, Fe₂VAl, a false gap of about 1 eV. In later tests with the DFT code on ScAs and WSi₂, whose bands overlap by over 1 eV, it had the right signs, and missed their small coefficients by up to 7 μV/K. Our only test on a doped crystal whose bands overlap by over 0.1 eV in r²SCAN was Cu₃SbSe₄, which is really a semiconductor, and there it missed measured coefficients by up to 370 μV/K."}, "notes": ["BoltzTraP2 interpolated the bands from 656 k-points that symmetry leaves distinct, and misses further points near the edges by about 10 meV.", "Each mass is that of one parabolic band with as many holes and the same conductivity or Seebeck coefficient. Those are of the holes alone, and count the undoped crystal's own among them.", "While one sign of carrier conducts, the coefficient depends on how the relaxation time changes with energy, and not on its length. The second set of values has scattering in proportion to the density of states, which in doped crystals missed measurements by more, nearly always falling short, and sometimes had the wrong sign. Among undoped semimetals it had the measured sign in CoSi, NbP, NbAs, TaAs and ScAs, but on r²SCAN's bands not in Fe₂VAl.", "Doping only moves the Fermi level in the static crystal's bands, which is crude at 10²¹ per cm³. Phonon drag and polarons are left out, and whether the crystal can be so doped or so heated isn't calculated.", "The remaining notes are on the crystal's structure and ground state.", "A real form can lie above another if it is made at high pressure or temperature. DFT can also misrank two forms, as r²SCAN puts rutile above anatase, and hcp Co above bcc."], "caution": "Some of these results are doubtful; see the notes after them.", "structure": {"cell": {"a": 4.002, "c": 17.745}, "sites": [["Th", "4e", 0, 0, 0.1302], ["Si", "4c", 0, 0.5, 0], ["Se", "4e", 0, 0, 0.3113]], "relaxed_in": "r²SCAN", "starting_structure": "a calculated one from the Materials Project"}, "values": {"net_doping_per_cm3": [1e+18, 1e+19, 1e+20, 1e+21], "seebeck_coefficient_microvolt_per_K": {"300 K": [23, 23, 27, 28], "600 K": [32, 33, 40, 43], "900 K": [26, 26, 33, 47]}, "seebeck_coefficient_with_scattering_by_density_of_states_microvolt_per_K": {"300 K": [14, 14, 18, 19], "600 K": [24, 24, 28, 36], "900 K": [26, 27, 30, 41]}, "seebeck_coefficient_by_axis_microvolt_per_K": {"a": {"300 K": [23, 24, 28, 28], "600 K": [33, 34, 41, 44], "900 K": [27, 28, 35, 48]}, "c": {"300 K": [-16, -16, -16, 12], "600 K": [-27, -27, -23, 12], "900 K": [-35, -35, -31, 13]}}, "conductivity_over_relaxation_time_1e18_per_ohm_m_s": {"300 K": [170, 170, 180, 360], "600 K": [190, 190, 200, 350], "900 K": [220, 220, 230, 340]}, "conductivity_over_relaxation_time_by_axis_1e18_per_ohm_m_s": {"a": {"300 K": [240, 240, 260, 540], "600 K": [280, 280, 290, 520], "900 K": [330, 330, 340, 500]}, "c": {"300 K": [11, 11, 11, 11], "600 K": [12, 12, 11, 11], "900 K": [13, 13, 12, 12]}}, "undoped_seebeck_coefficient_microvolt_per_K": {"300 K": 22, "600 K": 32, "900 K": 26}, "undoped_seebeck_coefficient_with_scattering_by_density_of_states_microvolt_per_K": {"300 K": 14, "600 K": 24, "900 K": 26}, "undoped_seebeck_coefficient_by_axis_microvolt_per_K": {"a": {"300 K": 23, "600 K": 33, "900 K": 27}, "c": {"300 K": -16, "600 K": -27, "900 K": -35}}, "undoped_conductivity_over_relaxation_time_1e18_per_ohm_m_s": {"300 K": 170, "600 K": 190, "900 K": 220}, "undoped_conductivity_over_relaxation_time_by_axis_1e18_per_ohm_m_s": {"a": {"300 K": 240, "600 K": 280, "900 K": 330}, "c": {"300 K": 11, "600 K": 12, "900 K": 13}}, "undoped_carriers_of_each_sign_per_cm3": {"300 K": 2e+20, "600 K": 2.6e+20, "900 K": 3.5e+20}, "fermi_level_below_the_valence_band_top_eV": {"300 K": [0.13, 0.13, 0.15, 0.3], "600 K": [0.13, 0.13, 0.15, 0.3], "900 K": [0.13, 0.13, 0.15, 0.29]}, "conductivity_mass_in_electron_masses": {"300 K": [0.049, 0.049, 0.053, 0.08], "600 K": [0.059, 0.059, 0.062, 0.086], "900 K": [0.071, 0.071, 0.073, 0.094]}, "seebeck_mass_in_electron_masses": {"300 K": [0.86, 0.86, 0.9, 0.99], "600 K": [0.95, 0.95, 0.96, 0.87], "900 K": [0.93, 0.93, 0.92, 0.78]}, "highest_power_factor_over_relaxation_time_1e10_W_per_m_K2_s": {"300 K": 37, "600 K": 77, "900 K": 80}, "doping_at_that_power_factor_per_cm3": {"300 K": 7e+20, "600 K": 7e+20, "900 K": 8e+20}, "seebeck_coefficient_at_that_power_factor_microvolt_per_K": {"300 K": 35, "600 K": 52, "900 K": 51}, "overlap_of_these_bands_eV": 0.38}, "ground_state": {"method": "r²SCAN", "program": "dft", "energy_above_hull_meV_per_atom": 18, "magnetic_order": "none"}, "notes_on_the_results": {"notes": ["The bands are r²SCAN's, corrected by a fit to HSE06's own levels at 54 k-points. Near the edges the fit misses a point that is left out of it by about 9 meV, on average.", "The bands have an overlap of 0.38 eV, against an overlap of 0.33 eV in r²SCAN with spin–orbit coupling. A narrow gap or an overlap can change much with the method, and these results with it. HSE06 places f bands only roughly, so these results would be unreliable if the narrow f bands of Th lay near a band edge, which this calculation doesn't tell.", "Within 0.3 eV of their top, the valence bands have maxima at a point near k = (0.21, 0.21, 0.08) (8 valleys), at a point near k = (0.22, 0.21, 0.51) (8 valleys, 0.01 eV lower), at a point near k = (0.24, 0.2, 1) (8 valleys, 0.05 eV lower), at a point near k = (0.42, 0.08, 0.98) (8 valleys, 0.21 eV lower) and further off at other points. Here k is in the reciprocal axes of the conventional cell. Valleys with a barrier of under 15 meV between them count as one.", "If the real crystal has a gap, even HSE06 may leave it too narrow or closed, since the structure was relaxed without one, which can move the bonds that set it.", "The undoped crystal's own electrons and holes change the coefficient by 10 μV/K or more up to 10²⁰ per cm³ at 300 K, up to 10²⁰ at 600 K and up to 10²¹ at 900 K, and the second set's often at heavier doping and lower temperature too. Those values hang on the overlap, and on giving electrons and holes the same relaxation time.", "The undoped values hang on the overlap, and the coefficient above all on the assumption that electrons and holes have the same relaxation time.", "The values without an axis are for grains of all orientations side by side. It can conduct under 5% as well along c as it does at best, so the coefficient there is of little use, and a few carriers of the other sign can set it.", "The highest power factor is sought among the dopings of 10¹⁷ to 10²¹ per cm³ that give the coefficient the carriers' own sign, and leave the Fermi level within 0.5 eV of the overlap. At 300, 600 and 900 K its coefficient is under 100 μV/K in size, so the carriers' own conduction of heat would leave a poor thermoelectric.", "The remaining notes are on the crystal's structure and ground state.", "The crystal lies 18 meV per atom above another structure of this formula, one from our own calculations in space group Imm2."]}, "run_times": {"this_property": ["r²SCAN+SOC single point with band energies, 10 runs (6 atoms, 400 k-points): from 9 s (bands at 30 k-points) to 20 s (bands at 130 k-points) on 16 vCPUs (AMD EPYC), summing to 2.5 min.", "Gaussian-process model of a hybrid's correction to the bands, 4 runs: 2 s each on 4 vCPUs (Intel Xeon), summing to 8 s.", "HSE06+SOC single point with band energies, 3 runs (6 atoms, 75 k-points, light settings): from 58 s to 64 s (both of those: bands at 12 k-points) on 16 vCPUs (AMD EPYC), summing to 3.1 min.", "BoltzTraP2, band interpolation and Boltzmann transport (6 atoms, 6 bands, 656 irreducible k-points): 16 s on 4 vCPUs (Intel Xeon).", "BoltzTraP2, band interpolation and search for valleys (6 atoms, 6 bands, 656 irreducible k-points): 13 s on 4 vCPUs (Intel Xeon).", "Together these used 92 vCPU-minutes."]}}